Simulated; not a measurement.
{"formula": "Ag2CdSnSe4", "space_group": "I-42m", "property": "spin–orbit splittings at the band edges", "method": {"name": "r²SCAN with spin–orbit coupling", "program": "dft", "known_error": "In our tests on 11 semiconductors with no atom heavier than tellurium, r²SCAN's split-off energies were typically 5% under the measured ones (in Carrier and Wei, arXiv:cond-mat/0403409), while its gaps are usually too narrow, and its spin splittings have had only one test against measurement (Sakano et al., arXiv:1205.3005)."}, "notes": ["The bands, and so the gap, were made self-consistent with spin–orbit coupling, with no atom moved.", "The remaining notes are on the crystal's structure and ground state.", "The ground state's two gaps alone don't show whether spin–orbit coupling has inverted the bands.", "r²SCAN+rVV10 puts Cu's and Ag's filled d levels too high, so such a compound's gap is typically 0.6 to 1.1 eV too narrow, and can close."], "caution": "Some of these results are doubtful; see the notes after them.", "structure": {"cell": {"a": 5.971, "c": 12.358}, "sites": [["Ag", "4d", 0, 0.5, 0.25], ["Cd", "2a", 0, 0, 0], ["Sn", "2b", 0, 0, 0.5], ["Se", "8i", 0.2422, 0.2422, 0.3759]], "relaxed_in": "r²SCAN+rVV10", "starting_structure": "a calculated one from the Open Quantum Materials Database"}, "values": {"r²SCAN_gap_without_the_coupling_eV": 0.18, "r²SCAN_gap_with_the_coupling_eV": 0.12, "valence_top_at": "Γ", "conduction_bottom_at": "Γ", "valence_spin_splitting_meV": 2, "valence_spin_splitting_coefficient_α_eV_Å": 0.39, "conduction_spin_splitting_meV": 2, "conduction_spin_splitting_coefficient_α_eV_Å": 0.52}, "ground_state": {"method": "r²SCAN+rVV10", "program": "dft", "energy_above_hull_meV_per_atom": 14, "magnetic_order": "none"}, "notes_on_the_results": {"notes": ["In so narrow a gap the coupling may have inverted the bands, which this calculation doesn't check.", "r²SCAN's gap with the coupling, 0.12 eV, is well under HSE06's with spin–orbit coupling, 0.62, which can make the spin splittings many times too large.", "Without the coupling, the valence edge at Γ has three levels within 282 meV. With it, the second pair of levels there lies 80 meV lower than the first, and the third 374 meV lower. The closest fit to one threefold level has a split-off energy of 183 meV. That doesn't count as a value, since the coupling may have carried them past the other edge.", "Without the coupling, the conduction edge isn't a threefold level that lies clear of the other bands, so it gets no split-off energy.", "Spins at the valence edge: the band's two branches lie 1.6 meV apart. Near Γ they part by 2αk, with a linear coefficient α of 0.39 eV Å across [0 0 1] and next to nothing along it. The two branches carry next to no spin.", "Spins at the conduction edge: the band's two branches lie 2.0 meV apart. Near Γ they part by 2αk, with a linear coefficient α of 0.52 eV Å across [0 0 1] and next to nothing along it. The spins turn the opposite way to k as k goes round the point, in Dresselhaus's pattern. Their component along any one axis makes up at most 50% of their squared length, with each direction of k weighted by its splitting squared.", "The remaining notes are on the crystal's structure and ground state.", "Learned potentials relaxed some other structures of this formula and put them higher, and DFT didn't calculate them, so one may still be lower."]}, "run_times": {"this_property": ["r²SCAN single point, 2 runs (8 atoms): 7 s (75 k-points) and 11 s (200 k-points) on 4 vCPUs (AMD EPYC).", "r²SCAN single point with band energies, 3 runs (8 atoms, 147 k-points): from 9 s (bands at 3 k-points) to 21 s (bands at 70 k-points) on 4 vCPUs (AMD EPYC), summing to 39 s.", "r²SCAN+SOC single point with band energies (8 atoms, 75 k-points, with a search for the band edges): 2.3 min on 16 vCPUs (Intel Xeon).", "Together these used 41 vCPU-minutes."]}}